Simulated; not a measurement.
{"film": "Mo", "face": "Mo(110)", "precursor": "MoH2Cp2", "co_reactants": ["N2O"], "abbreviations": {"CpH": "cyclopentadiene, C5H6", "Cp": "cyclopentadienyl, C5H5"}, "about": "A calculated cycle of thermal atomic layer deposition (ALD), in growth on one face of the film itself, so it says nothing of nucleation on another material. Its values are calculated, and use a measurement only where they say so. The precursor and the process may never have been tried, and volatility wasn't calculated. * marks an adsorbed species, (g) a gas and (s) a solid. Formulas show which atoms are joined, and no multiple bonds.", "caveat": "In rev-vdW-DF2's tests of this slab with Cl, CO and an adatom, a finer k-mesh than the energies' moved an energy of adsorption by up to 0.03 eV (1.5%), a wider cell (where the site was the same) by 0.02 eV (0.8%), and more held layers by 0.02 eV (0.9%), where the percentages are of those energies' mean size. ", "series": ["Thermal ALD on Mo(110) with N2O, in which the metal's precursor changes", "Thermal ALD on Mo(110) from MoH2Cp2, in which the co-reactant changes", "Thermal ALD from MoH2Cp2 and N2O, in which the film or its face changes"], "conditions": "MoH2Cp2 at 10 Pa for 2 s, then N2O at 100 Pa for 10 s, each followed by 5 s in vacuum.", "method": {"slab": "The slab was cut from the crystal at rev-vdW-DF2's lattice (a = 3.149 Å), and is 6.7 Å thick, with its lowest 50% of atoms held.", "dft": "Plane-wave PAW DFT in our DFT code. Each adsorbed fragment and each step was calculated alone on a slab about 11 to 14 Å wide. Learned potentials proposed poses and paths, and rev-vdW-DF2 gave the structures and the adsorbates' harmonic vibrations. r²SCAN+rVV10, optB88-vdW and RPBE are single points on those. optB88-vdW is close kin to rev-vdW-DF2, so their agreement shows little. RPBE has no dispersion, and can leave a molecule unbound on those structures, which acts as a false barrier to its landing, so its kinetics means little for bulky precursors.", "network": "The steps were listed by rule: the loss of each ligand, the scissions of small fragments, chosen transfers of H and of ligands, and the ways to volatile products. A step outside that list may be faster. A metal complex or silane that any of our cycles doses is taken only in the pose in which it lands, even where a step makes it on the face. Some have a form that is lower by 0.2 to about 2 eV, so such a step can be far too slow. A larger ligand breaks down only by the one or two routes that a rough search with the learned potential PET-MAD found easiest, and takes H in one order. That choice matters: for one Ru precursor, adding other cycles' carbon fragments cut the growth 7 to 600 times, and the precursor's own deposition thousands of times.", "rates": "Harmonic transition-state theory, on the adsorbates' own modes less a saddle's lowest, with those under 50 cm⁻¹ raised to that, and ideal gases with their full entropy. There's no tunnelling, and equivalent paths count once. Diffusion and a molecule's landing in its adsorbed state are assumed to have no barrier. An atom joins or leaves a solid, with no barrier, as a bare adatom. On a flat face a lone one usually lies well above the solid, so the last ligand may leave more easily at a real step or island. A metal atom can also do so with one of the face's O, as at a kink, and in a further run with one halogen. Either can give etching, which may or may not be real. Where DFT's layers of a compound film's own elements, or of Al or Zn, gather into islands, atoms also pass straight between those and the solids, which can speed etching as well as growth, though a step's values are a lone adatom's. Other atoms first have to leave theirs.", "simulation": "Our own mean-field rate equations, with 15 sites a nm² and nothing fitted to measurements, ran from the clean face for up to 100 cycles. Residues can go on building up for thousands, so even a growth that isn't marked as still changing may later fall, or stop. By-products never return, one with a metal, Si or B but no C or H leaves no faster than its vapour pressure in that functional allows (where it isn't also a reactant, and the calculated solids and 100 Pa of O2 can make it up; RPBE's is often many powers of ten above the others', and can give false etching), and the face keeps its structure. In a cycle, residues stay on top and block the face, and a solid that their chemical potentials favour is only noted. The precursor was also run by itself, on the steps that all its cycles on this face share, and once more with its metal's carbides, nitrides, oxides and phosphides free to grow and one atomic layer of the film within reach. Any carbon of its own can also become graphite, with no barrier, in a third such run, and in no other. In those three its own O, and its N except on a nitride, are crowded as its other fragments are. No other solid has a surface of its own, so the model can miss the growth of an oxide that ends a real window. The cycles ended sooner only where they repeated exactly, or were very slow to integrate. Any others are marked as still changing if their deposit varied by over 5% plus 0.005 atoms a nm² in the last 30, unless they swing. A swing's mean can depend on the time steps. Bare foreign adatoms that are under 1e-20 a site name no solid, unless the face also holds islands of them, or bare carbon chains.", "crowding": "A fragment's binding weakens as in DFT's layers of it, or of one with the same two or more atoms other than H, and steeply beyond the densest, which a small cell can make too sharp for a large ligand. Any other, and NH3, is raised by the layer's spreading pressure times its van der Waals footprint, and if it's volatile by at most its binding. Any attraction in DFT's layers is left out, unless single atoms gather into islands. A gas with a calculated vapour pressure counts as volatile above 1e-4 Pa, a sharp switch that can itself start or stop the growth. Only this cycle's own layers lend their curves, so another cycle on this face may crowd the same fragment differently. A molecule that may lie on top of the layer takes almost no room, so one that evaporates slowly can pile up past a layer. A metal complex's saddle is raised as its reactants are, and any other by the mean of its two sides. There are no hydrogen bonds between unlike species, so NH3 and H2O are hindered too much. In 5678 of our rev-vdW-DF2 calculations of a fragment or a saddle in a layer of another, made after this rule was chosen, the mean rise was 0.52 eV, and 0.80 eV by this rule, whose mean error was 0.50 eV (77% of the rises' mean size). 40% of those layers were of O, CO, Cl or F, and 75% on pure metals. A full layer can jam, since a step's products need their whole size in it, which can give a false lack of growth. Growth can be very sensitive to those sizes: making one residue 7% smaller cut one cycle's a hundredfold, and giving fragments that differ only in H their own sizes, in place of one, moved some onsets by over 200 K, in several functionals alike. The model also assumes that H crowds only H, that bare metal atoms crowd only each other, that a co-reactant's own O, N, halogen, Si, B, Al or Zn species crowd only each other (but for O beside a halide or oxide precursor), and that all the rest crowd each other. In DFT's layers those groups do crowd each other. The assumption stands in for a real layer's defects and for reactions on top of it, so the groups' amounts can add up to more than a real face holds. One further run has a single group. Where a layer was calculated in two cells, and its lone fragment binds more strongly in the wider one than in the narrower, that gain is left out, as is any smaller repulsion."}, "checks_against_measurements": ["This model missed our pass mark against published processes (70% of each outcome right, and temperatures within 50 K, better than guessing their median and 75% in order). So did an earlier version, whose cases guided its changes. It ran at its own doses, on flat faces, and is fitted to no case, but wasn't built blind to any. Growth counted, self-limited or not, at any temperature that the paper tried, unless one foreign solid stayed favoured. The figures are rev-vdW-DF2's. Its new cases are too few for a pass. Of 6 processes that grew the metal, it grew it in 3, but all of those are just old cases with one more dose. In 6 that grew an oxide or a nitride, it grew no metal, but nothing else either. For 7 precursors, its temperatures of decomposition were a mean 219 K from the published ones (42% of the absolute temperature; +162 K with its sign), or 120 K (23%; +40 K) if their carbon can become graphite, against 85 K for guessing their median. Many of the published ones are only upper bounds, and one is disputed. On the old cases, which are no test of the changes, it grew the metal in 19 of the 24 that did (RPBE in 4, and rev-vdW-DF2 in 2 if every adsorbate crowds every other), and wrongly in 3 of the 11 that didn't. It was off by 78 K (16%; +58 K) in 18 lowest reported temperatures of growth, against 47 K for guessing, and by 267 K (50%; +255 K) in 8 of decomposition, or 126 K (24%; +37 K) with graphite, against 86 K. Temperatures outside 50 to 650 °C count as those ends, and without graphite 9 of the 15 precursors didn't decompose below 650 °C. Most of the processes that grew the metal burn the ligands of Ru, Rh or Ir, and none confirms the model's growth from a chloride, or of a silicide or an aluminide.", "Against the tabulated enthalpies of 26 whole reactions of 12 precursors (halides, carbonyls and RuO₄), for each molecule of precursor, the mean absolute error was 1.57 eV (47% of the mean size) in rev-vdW-DF2, 1.59 (47%) in r²SCAN+rVV10, 1.94 (57%) in optB88-vdW and 1.76 (52%) in RPBE. Every one was too far uphill in every method, so the methods' spread doesn't show this error. VASP repeated three of them in all but RPBE, and was a further 0.05 to 0.36 eV uphill (2% to 13% of the error). In rev-vdW-DF2, 93 differences between them of over 0.3 eV (5.1 on average) were 15% off, and 95% had the right sign. So rev-vdW-DF2 missed our pass mark (0.5 eV and 15%). For 3 that burn two precursors' ligands, the mean absolute error was 5.53 eV (8.9% of the mean size) in rev-vdW-DF2, 4.46 (7.1%) in r²SCAN+rVV10, 5.67 (9.1%) in optB88-vdW and 4.88 (7.8%) in RPBE. So rev-vdW-DF2 missed our pass mark (the same).", "Against 15 barriers of small molecules on Ru, Rh, Ir and NiAl, derived from measurements (three are those of functionals that match molecular beams, one of them RPBE), the mean absolute error was 0.41 eV (46% of the mean size) in rev-vdW-DF2, 0.50 (55%) in r²SCAN+rVV10, 0.35 (39%) in optB88-vdW and 0.16 (18%) in RPBE. On average rev-vdW-DF2 put the 7 from the gas 0.56 eV (77%) too low, the 5 splittings on the surface 0.29 eV (31%) too low and the 3 recombinations 0.28 eV (22%) too high. In rev-vdW-DF2, 29 differences between them of over 0.2 eV (0.87 on average) were 58% off, and 86% had the right sign. So rev-vdW-DF2 missed our pass mark (0.2 eV and 25%, with differences under 50% off and 85% right in sign). RPBE met it. Trends between faces are barely tested. No measured case had a halogen, a precursor or a large ligand, or was on Mo or a silicide.", "Against 9 binding energies of H, O and small molecules on Ru, Rh and Ir, derived from measurements, the mean absolute error was 0.33 eV (29% of the mean size) in rev-vdW-DF2, 0.49 (43%) in r²SCAN+rVV10, 0.33 (29%) in optB88-vdW and 0.29 (25%) in RPBE. In rev-vdW-DF2, all of them were too strong. RPBE's error is mostly that of NH₃ and two alkanes, which it binds too weakly or not at all. In rev-vdW-DF2, 7 differences between them of over 0.2 eV (0.61 on average) were 25% off, and 100% had the right sign. So rev-vdW-DF2 missed our pass mark (0.2 eV and 25%, with differences under 50% off and 85% right in sign). Trends between faces are barely tested. No measured case had a halogen, a precursor or a large ligand, or was on Mo or a compound."], "this_network": {"fragments": 94, "steps": {"with a saddle": 156, "with no saddle on their lowest proposed path": 2, "with an estimated top": 8, "dropped, since a fragment of theirs falls apart by itself": 1}, "layers": 18}, "how_steps_are_given": "Each functional's list is the reaction energy and the barrier (electronic, in eV), and log10 of the rate constant per second at 200, 300 and 400 °C. All are for the bare face, and count from reactants that lie apart, so crowding changes them. A rate is the constant times each reactant's coverage, and a landing's is for one site at its dose's pressure. The bonds and the prefactor are rev-vdW-DF2's, and the prefactor goes with the electronic barrier at 300 °C. The lists of fastest steps rank only scissions, chosen transfers and desorption, and not additions or most other reverse steps, which may be faster.", "cycle": {"simulation": "rev-vdW-DF2's at 400 °C", "outcome": "self-limited growth", "its last cycle's balance for each Mo atom, to two figures, without traces but with side reactions, which an endless supply of gas can make huge": "MoH2Cp2(g) + 9.7e+06 N2O(g) → Mo(s) + 9.4 CO2(g) + 0.5 CO(g) + 6 H2(g) + 9.7e+06 N2(g) + 4.9e+06 O2(g)", "route": "One closed route along that cycle's net flows, for one unit of Mo. Others run beside it, so its net reaction needn't be the balance.", "net": {"reaction": "MoH2Cp2(g) + 20 N2O(g) → Mo(s) + 10 CO2(g) + 6 H2(g) + 20 N2(g)", "electronic energy, and free energy at 200, 300 and 400 °C with each gas at 1 bar, in eV": {"rev-vdW-DF2": [-46.0, -57.82, -59.93, -62.08], "r²SCAN+rVV10": [-47.87, -59.7, -61.8, -63.95], "optB88-vdW": [-48.01, -59.83, -61.94, -64.09], "RPBE": [-48.04, -59.87, -61.97, -64.12]}, "agreement": "The functionals agree on the sign at 300 °C, where they differ by up to 2.04 eV, or 3% of its mean size.", "by_other_methods": {"about": "Enthalpy at 298 K, partly from measurement. The gases and the solid's free atoms are in each method, in Gaussians, with rev-vdW-DF2's vibrations. The atoms condense by their elements' measured enthalpies of sublimation (CRC Handbook, 2000), and a compound forms from its elements in rev-vdW-DF2. It has no spin–orbit coupling, whose lowering of a heavy atom would put deposition further downhill. No rate or simulation uses it. Against the tabulated enthalpies of 12 reductions of gaseous halides and oxides by H₂, the mean absolute error was 0.46 eV (20% of the mean size) in ωB97M-V, 0.55 (23%) in ωB97M(2) and 0.35 (15%) in CCSD(T). So ωB97M-V missed our pass mark (0.5 eV and 15%). On the 26 reactions by which the slabs' methods were checked, the mean absolute error was 0.72 eV (21% of the mean size) in ωB97M-V, 0.85 (25%) in ωB97M(2) and 0.32 (9.4%) in CCSD(T). On the 3 that burn ligands, the mean absolute error was 1.68 eV (2.7% of the mean size) in ωB97M-V, 1.68 (2.7%) in ωB97M(2) and 0.32 (2.1%) in CCSD(T) (on the 1 that gave a value). No scored case had Rh or Ir.", "enthalpy_at_25_°C_eV": {"CCSD(T)": -61.31, "ωB97M-V": -61.39, "ωB97M(2)": -60.31}}}, "doses": [{"dose": "MoH2Cp2", "sum": "MoH2Cp2(g) → Mo(s) + 6 H2(g) + 5 C2*", "steps": [{"step": "MoH2Cp2(g) → MoH2Cp2*", "rev-vdW-DF2": [-4.62, 0.0, 3.7, 3.7, 3.7], "r²SCAN+rVV10": [-5.03, 0.0, 3.7, 3.7, 3.7], "optB88-vdW": [-4.42, 0.0, 3.7, 3.7, 3.7], "RPBE": [-2.34, 0.0, 3.7, 3.7, 3.7]}, {"step": "MoH2Cp2* → MoHCp2* + H*, with no saddle by assumption", "note": "Many starts of MoH2Cp2* fell apart as they relaxed on the learned potential PET-MAD, so the simulation lets it split and rejoin with no saddle, beside any path that has one. DFT didn't test that.", "reaction_energy_eV": {"rev-vdW-DF2": -0.2, "r²SCAN+rVV10": -0.22, "optB88-vdW": -0.19, "RPBE": -0.21}}, {"step": "MoHCp2* → MoCp2* + H*", "rev-vdW-DF2": [-0.12, 0.1, 12.2, 12.3, 12.4], "r²SCAN+rVV10": [-0.17, 0.11, 12.1, 12.2, 12.3], "optB88-vdW": [-0.11, 0.11, 12.1, 12.2, 12.4], "RPBE": [-0.11, 0.12, 11.9, 12.1, 12.2], "bonds_at_the_saddle": "Mo–H 2.58 Å", "log10_prefactor": 13.2}, {"step": "MoCp2* → Mo(Cp)* + (Cp)*", "rev-vdW-DF2": [-0.1, 0.43, 8.1, 9.0, 9.7], "r²SCAN+rVV10": [-0.09, 0.48, 7.5, 8.6, 9.3], "optB88-vdW": [-0.06, 0.29, 9.6, 10.3, 10.8], "RPBE": [0.15, 0.16, 11.0, 11.4, 11.8], "bonds_at_the_saddle": "Mo–C 3.42 Å", "log10_prefactor": 12.8}, {"step": "Mo(Cp)* → Mo* + (Cp)*", "rev-vdW-DF2": [-0.03, 0.15, 11.0, 11.3, 11.5], "r²SCAN+rVV10": [-0.05, 0.18, 10.7, 11.1, 11.3], "optB88-vdW": [-0.07, 0.11, 11.4, 11.7, 11.9], "RPBE": [-0.12, 0.11, 11.4, 11.6, 11.8], "bonds_at_the_saddle": "Mo–C 3.27 Å", "log10_prefactor": 12.6}, {"step": "(Cp)* → CHCHCHCHCH*", "times": "2", "rev-vdW-DF2": [-0.53, 0.63, 6.7, 7.8, 8.6], "r²SCAN+rVV10": [-0.61, 0.65, 6.6, 7.7, 8.5], "optB88-vdW": [-0.52, 0.66, 6.4, 7.6, 8.4], "RPBE": [-0.46, 0.69, 6.2, 7.4, 8.2], "bonds_at_the_saddle": "C–C 2.00 Å", "log10_prefactor": 13.4}, {"step": "CHCHCHCHCH* → CHCHCCHCH* + H*", "times": "2", "rev-vdW-DF2": [-0.44, 0.43, 10.5, 11.0, 11.4], "r²SCAN+rVV10": [-0.53, 0.4, 10.7, 11.2, 11.6], "optB88-vdW": [-0.42, 0.48, 9.9, 10.5, 11.0], "RPBE": [-0.38, 0.49, 9.8, 10.5, 10.9], "bonds_at_the_saddle": "C–H 1.54 Å", "log10_prefactor": 14.8}, {"step": "CHCHCCHCH* → CHCHCCH* + CH*", "times": "2", "rev-vdW-DF2": [-0.7, 0.56, 7.8, 8.7, 9.4], "r²SCAN+rVV10": [-0.83, 0.51, 8.3, 9.2, 9.8], "optB88-vdW": [-0.64, 0.67, 6.5, 7.7, 8.6], "RPBE": [-0.72, 0.61, 7.2, 8.2, 9.0], "bonds_at_the_saddle": "C–C 1.90 Å", "log10_prefactor": 13.6}, {"step": "CHCHCCH* → C2H2* + CHC*", "times": "2", "rev-vdW-DF2": [-0.95, 0.41, 8.9, 9.6, 10.1], "r²SCAN+rVV10": [-1.09, 0.4, 9.0, 9.7, 10.2], "optB88-vdW": [-0.95, 0.46, 8.4, 9.2, 9.8], "RPBE": [-0.97, 0.46, 8.4, 9.2, 9.8], "bonds_at_the_saddle": "C–C 1.85 Å", "log10_prefactor": 13.2}, {"step": "C2H2* → CHC* + H*", "times": "2", "rev-vdW-DF2": [-0.03, 1.07, 3.5, 5.3, 6.5], "r²SCAN+rVV10": [-0.08, 1.12, 3.0, 4.8, 6.1], "optB88-vdW": [-0.01, 1.1, 3.2, 5.0, 6.3], "RPBE": [0.01, 1.12, 3.0, 4.9, 6.2], "bonds_at_the_saddle": "C–H 1.69 Å", "log10_prefactor": 14.7}, {"step": "CHC* → C2* + H*", "times": "4", "rev-vdW-DF2": [-0.15, 1.0, 3.8, 5.5, 6.6], "r²SCAN+rVV10": [-0.21, 1.02, 3.6, 5.3, 6.5], "optB88-vdW": [-0.14, 1.05, 3.3, 5.1, 6.3], "RPBE": [-0.1, 1.05, 3.3, 5.0, 6.3], "bonds_at_the_saddle": "C–H 1.39 Å", "log10_prefactor": 14.3}, {"step": "CH* → C* + H*", "times": "2", "rev-vdW-DF2": [-0.01, 1.11, 2.3, 4.2, 5.5], "r²SCAN+rVV10": [-0.03, 1.18, 1.5, 3.5, 4.9], "optB88-vdW": [0.04, 1.17, 1.6, 3.6, 5.0], "RPBE": [0.16, 1.24, 0.9, 3.0, 4.5], "bonds_at_the_saddle": "C–H 1.53 Å", "log10_prefactor": 13.9}, {"step": "2 C* → C2*", "rev-vdW-DF2": [-0.13, 1.65, -4.3, -1.3, 0.9], "r²SCAN+rVV10": [-0.1, 1.72, -5.0, -1.9, 0.4], "optB88-vdW": [-0.21, 1.57, -3.5, -0.6, 1.4], "RPBE": [-0.35, 1.39, -1.5, 1.1, 2.8], "bonds_at_the_saddle": "C–C 2.06 Å", "log10_prefactor": 13.2}, {"step": "2 H* → H2*, with no saddle by assumption", "times": "6", "note": "Many starts of H2* fell apart as they relaxed on the learned potential PET-MAD, so the simulation lets it split and rejoin with no saddle, beside any path that has one. DFT didn't test that.", "reaction_energy_eV": {"rev-vdW-DF2": 1.01, "r²SCAN+rVV10": 1.13, "optB88-vdW": 0.99, "RPBE": 0.95}}, {"step": "H2* → H2(g)", "times": "6", "rev-vdW-DF2": [0.4, 0.4, 10.5, 11.1, 11.6], "r²SCAN+rVV10": [0.49, 0.49, 9.5, 10.3, 10.9], "optB88-vdW": [0.35, 0.35, 11.0, 11.6, 11.9], "RPBE": [0.21, 0.21, 12.6, 12.8, 13.0], "log10_prefactor": 14.7}, {"step": "Mo* → Mo(s)", "reaction_energy_eV": {"rev-vdW-DF2": -1.12, "r²SCAN+rVV10": -1.18, "optB88-vdW": -1.03, "RPBE": -0.99}}]}, {"dose": "N2O", "sum": "20 N2O(g) + 5 C2* → 10 CO2(g) + 20 N2(g)", "steps": [{"step": "N2O(g) → N2* + O*", "times": "20", "note": "No minimum was found for N2O*, whose pieces stand for it.", "rev-vdW-DF2": [-6.13, 0.0, 5.1, 5.0, 5.0], "r²SCAN+rVV10": [-6.61, 0.0, 5.1, 5.0, 5.0], "optB88-vdW": [-6.16, 0.0, 5.1, 5.0, 5.0], "RPBE": [-4.94, 0.0, 5.1, 5.0, 5.0]}, {"step": "C2* + O* → CCO*", "times": "5", "rev-vdW-DF2": [2.17, 2.7, -15.2, -10.2, -6.7], "r²SCAN+rVV10": [2.36, 2.87, -17.0, -11.7, -8.0], "optB88-vdW": [2.22, 2.74, -15.7, -10.6, -7.0], "RPBE": [1.98, 2.7, -15.2, -10.2, -6.7], "bonds_at_the_saddle": "C–O 1.58 Å", "log10_prefactor": 13.5}, {"step": "CCO* → CO* + C*", "times": "5", "rev-vdW-DF2": [-0.3, 0.84, 4.9, 6.4, 7.5], "r²SCAN+rVV10": [-0.37, 0.89, 4.4, 6.1, 7.2], "optB88-vdW": [-0.3, 0.79, 5.4, 6.9, 7.9], "RPBE": [-0.23, 0.64, 7.0, 8.2, 9.1], "bonds_at_the_saddle": "C–C 1.78 Å", "log10_prefactor": 13.9}, {"step": "N2* → N2(g)", "times": "20", "rev-vdW-DF2": [1.61, 1.61, -0.6, 2.4, 4.4], "r²SCAN+rVV10": [1.8, 1.8, -2.6, 0.7, 3.0], "optB88-vdW": [1.5, 1.5, 0.6, 3.3, 5.2], "RPBE": [0.78, 0.78, 8.3, 9.7, 10.6], "log10_prefactor": 16.5}, {"step": "C* + O* → CO*", "times": "5", "rev-vdW-DF2": [1.73, 2.56, -13.8, -9.0, -5.7], "r²SCAN+rVV10": [1.88, 2.79, -16.1, -11.0, -7.4], "optB88-vdW": [1.71, 2.54, -13.5, -8.8, -5.5], "RPBE": [1.4, 2.42, -12.3, -7.8, -4.7], "bonds_at_the_saddle": "C–O 1.88 Å", "log10_prefactor": 13.5}, {"step": "CO* + O* → CO2*", "times": "10", "rev-vdW-DF2": [1.47, 1.74, -5.9, -2.7, -0.4], "r²SCAN+rVV10": [1.56, 1.86, -7.2, -3.8, -1.3], "optB88-vdW": [1.51, 1.76, -6.1, -2.8, -0.5], "RPBE": [1.58, 1.77, -6.2, -2.9, -0.6], "bonds_at_the_saddle": "C–O 1.66 Å", "log10_prefactor": 12.6}, {"step": "CO2* → CO2(g)", "times": "10", "rev-vdW-DF2": [1.55, 1.55, 0.1, 3.0, 5.0], "r²SCAN+rVV10": [1.77, 1.77, -2.2, 1.0, 3.3], "optB88-vdW": [1.54, 1.54, 0.2, 3.1, 5.1], "RPBE": [0.58, 0.58, 10.5, 11.6, 12.3], "log10_prefactor": 16.7}]}]}, "competing_reactions": {"fastest_steps_of_each_reactant_and_ligand": {"MoH2Cp2*": [{"step": "MoH2Cp2* → MoHCp2* + H*, with no saddle by assumption", "values": "as above"}, {"step": "MoH2Cp2* → MoHCp2* + H*", "rev-vdW-DF2": [-0.2, 0.12, 12.1, 12.3, 12.5], "r²SCAN+rVV10": [-0.22, 0.15, 11.9, 12.1, 12.3], "optB88-vdW": [-0.19, 0.13, 12.0, 12.2, 12.4], "RPBE": [-0.21, 0.16, 11.8, 12.0, 12.2], "bonds_at_the_saddle": "Mo–H 2.42 Å", "log10_prefactor": 13.4}, {"step": "MoH2Cp2* → MoH2(Cp)* + (Cp)*", "rev-vdW-DF2": [-0.31, 0.31, 9.9, 10.6, 11.0], "r²SCAN+rVV10": [-0.38, 0.3, 10.0, 10.6, 11.0], "optB88-vdW": [-0.39, 0.27, 10.4, 10.9, 11.3], "RPBE": [-0.68, 0.18, 11.3, 11.7, 12.0], "bonds_at_the_saddle": "Mo–C 3.00 Å", "log10_prefactor": 13.3}, {"step": "MoH2Cp2* → MoH2Cp2(g)", "rev-vdW-DF2": [4.62, 4.62, -32.6, -23.8, -17.7], "r²SCAN+rVV10": [5.03, 5.03, -36.9, -27.4, -20.7], "optB88-vdW": [4.42, 4.42, -30.4, -22.0, -16.2], "RPBE": [2.34, 2.34, -8.3, -3.8, -0.7], "log10_prefactor": 16.8}], "(Cp)*": [{"step": "(Cp)* → CHCHCHCHCH*", "values": "as above"}, {"step": "(Cp)* → cyclo[CCHCHCHCH]* + H*", "rev-vdW-DF2": [-0.31, 0.75, 6.2, 7.3, 8.2], "r²SCAN+rVV10": [-0.41, 0.75, 6.2, 7.4, 8.2], "optB88-vdW": [-0.29, 0.8, 5.7, 6.9, 7.8], "RPBE": [-0.27, 0.78, 5.9, 7.1, 8.0], "bonds_at_the_saddle": "C–H 1.51 Å", "log10_prefactor": 14.0}, {"step": "(Cp)* + O* → cyclo[CCHCHCHCH]* + OH*", "rev-vdW-DF2": [0.81, 1.51, -2.2, 0.4, 2.3], "r²SCAN+rVV10": [0.76, 1.51, -2.2, 0.4, 2.3], "optB88-vdW": [0.82, 1.55, -2.6, 0.1, 2.0], "RPBE": [0.83, 1.5, -2.1, 0.5, 2.4], "bonds_at_the_saddle": "C–H 1.58 Å, H–O 1.16 Å", "log10_prefactor": 13.7}]}, "the_precursor_alone": {"about": "One dose and purge of the precursor on the clean face at 400 °C, in rev-vdW-DF2's simulation.", "gases_given_off_less_taken_up_per_nm2": {"H2(g)": 8.6, "MoH2Cp2(g)": -1.5, "C2H2(g)": 0.011, "CpH(g)": 0.0056}, "left_on_each_nm2": {"C2*": 6.4, "C*": 0.84, "CCHCHCC*": 0.23}, "one_of_its_routes": "MoH2Cp2(g) → Mo(s) + 6 H2(g) + 5 C2*", "steps": [{"step": "MoH2Cp2(g) → MoH2Cp2*", "values": "as above"}, {"step": "MoH2Cp2* → MoHCp2* + H*, with no saddle by assumption", "values": "as above"}, {"step": "MoHCp2* → MoCp2* + H*", "values": "as above"}, {"step": "MoCp2* → Mo(Cp)* + (Cp)*", "values": "as above"}, {"step": "Mo(Cp)* → Mo* + (Cp)*", "values": "as above"}, {"step": "(Cp)* → CHCHCHCHCH*", "times": "2", "values": "as above"}, {"step": "CHCHCHCHCH* → CHCHCCHCH* + H*", "times": "2", "values": "as above"}, {"step": "CHCHCCHCH* → CHCHCCH* + CH*", "times": "2", "values": "as above"}, {"step": "CHCHCCH* → C2H2* + CHC*", "times": "2", "values": "as above"}, {"step": "C2H2* → CHC* + H*", "times": "2", "values": "as above"}, {"step": "CHC* → C2* + H*", "times": "4", "values": "as above"}, {"step": "CH* → C* + H*", "times": "2", "values": "as above"}, {"step": "2 C* → C2*", "values": "as above"}, {"step": "2 H* → H2*, with no saddle by assumption", "times": "6", "values": "as above"}, {"step": "H2* → H2(g)", "times": "6", "values": "as above"}, {"step": "Mo* → Mo(s)", "values": "as above"}]}, "by_thermodynamics": {"about": "Each reactant's most favourable overall reaction by itself or with the film, whatever its rate, among the calculated solids and this network's gases, by rev-vdW-DF2's free energy at 300 °C.", "MoH2Cp2": {"reaction": "19 Mo(s) + MoH2Cp2(g) → 10 Mo2C(s) + 6 H2(g)", "electronic energy, and free energy at 200, 300 and 400 °C with each gas at 1 bar, in eV": {"rev-vdW-DF2": [-7.08, -11.15, -11.71, -12.3], "r²SCAN+rVV10": [-6.01, -10.07, -10.64, -11.23], "optB88-vdW": [-6.64, -10.7, -11.27, -11.86], "RPBE": [-4.25, -8.32, -8.88, -9.47]}, "agreement": "The functionals agree on the sign at 300 °C, where they differ by up to 2.83 eV, or 27% of its mean size."}, "N2O": {"reaction": "9/2 Mo(s) + N2O(g) → 2 Mo2N(s) + 1/2 MoO2(s)", "electronic energy, and free energy at 200, 300 and 400 °C with each gas at 1 bar, in eV": {"rev-vdW-DF2": [-5.69, -4.91, -4.74, -4.58], "r²SCAN+rVV10": [-5.88, -5.11, -4.93, -4.77], "optB88-vdW": [-5.9, -5.13, -4.95, -4.79], "RPBE": [-3.87, -3.09, -2.92, -2.76]}, "agreement": "The functionals agree on the sign at 300 °C, where they differ by up to 2.03 eV, or 46% of its mean size."}}, "decomposition_in_the_gas": {"method": "Single points in Gaussian bases in our DFT code, on PBE0-D3(BJ) structures, for the single steps that a search with the learned potential OrbMol-v2 found likeliest. Saddles have transition-state theory's rates, and bonds that break without one a ceiling, from rejoining at every collision. The rates are for 10 Pa of the vapour in 100 Pa of N2, and are forward ones alone, so less is lost where the products rejoin. Surfaces, chains and routes of several steps aren't counted, and can be far faster. Against 5 measured rates of silanes' and aluminium alkyls' eliminations at high pressure, the rates were off by a mean factor of 18.1 in ωB97M-V, 19.8 in PBE0-D3(BJ) and 86.0 in r²SCAN-D4. As free-energy barriers, in ωB97M-V, 8 differences between them of over 0.2 eV (0.68 on average) were 29% off, and 100% had the right sign. So ωB97M-V missed our pass mark (tenfold, with differences under 50% off and 85% right in sign). No transition metal's rate was checked, nor the slowing at low pressure. These rates aren't in the simulation.", "MoH2Cp2": {"fastest_at_400_°C": "MoH2Cp2 → MoCp2 + H2", "doubts": ["Some of these results are doubtful; see the notes after them."], "log10 of a ceiling on the calculated channels' forward rate per second at 200, 300 and 400 °C": {"ωB97M-V": [-1.3, 1.6, 3.7], "PBE0-D3(BJ)": [-1.9, 1.2, 3.3], "r²SCAN-D4": [-2.4, 0.8, 3.0], "ωB97M(2)": [-4.0, -0.6, 1.8]}, "notes_on_the_results": {"doubts": ["The fastest channel, MoH2Cp2 → MoCp2 + H2, needs a change of spin, so its real rate may be lower by many powers of ten.", "CCSD(T)'s barrier of MoH2Cp2 → MoCp2 + H2 isn't given, as its restricted orbitals can't hold opposed spins."]}}, "N2O": {"fastest_at_400_°C": "N2O → N2 + O", "doubts": ["Some of these results are doubtful; see the notes after them."], "log10 of a ceiling on the calculated channels' forward rate per second at 200, 300 and 400 °C": {"ωB97M-V": [-8.2, -5.2, -3.2], "PBE0-D3(BJ)": [-12.3, -8.5, -5.9], "r²SCAN-D4": [-14.2, -10.2, -7.3], "ωB97M(2)": [-8.5, -5.5, -3.4], "CCSD(T)": [-7.4, -4.6, -2.6]}, "notes_on_the_results": {"doubts": ["The fastest channel, N2O → N2 + O, needs a change of spin, so its real rate may be lower by many powers of ten."]}}}}, "simulated_growth": {"about": "Simulated every 25 °C. Growth is the metal's atoms a nm² in the last cycle, and counts from 0.15. It's unlimited, as in chemical vapour deposition, if it's over 30 or if a dose of the precursor by itself still deposits over a quarter as much after 200 to 1,900 s of it, on the shared steps, which lack any traps or routes that this cycle's add. That deposit may then still be changing, by tenfold or more. What one reactant deposits otherwise is named at about that share, and etching is a net loss of the metal. Such rates assume an endless supply of gas. Self-limited growth needn't be saturated, since the cycle may clear the residues that stop a reactant by itself. A window is where growth is self-limited, the metal's share of the deposit is within 9 at.% of the film's, the precursor doesn't go on depositing with its residues, and no foreign solid is named. One is named only if it's favoured at the end of every dose (in unlimited growth, of the precursor's), among the elements and the incomplete set of compounds, nearly all binary, that were calculated. The face also has to hold over one atom a nm² of each of its foreign elements, even if only in whole ligands, so a solid may be favoured within a window too. Of several, the one that gains most for each of its atoms is named, though another may be more stable. All four functionals put every checked deposition from a halide, a carbonyl or RuO4 too far uphill, by about half of its enthalpy's mean size, so a lack of growth, or etching, may be false even where they agree.", "doubt": "As the precursor lands, a ligand already lets go of much of its hold on the metal, so its binding includes that, and its first barriers aren't those of the whole molecule. Whether a search finds such a form is partly chance, and can make similar precursors' binding differ by over 2 eV. The precursor's carbon has no sink in the model's main runs, so any that stays shuts the face, and limits the growth by assumption. A lack of deposition by the precursor alone, or a window's upper end, is therefore no sign that it's stable. In the other limit, if its carbon can also become graphite with no barrier, which may be too easy, the precursor alone first goes on depositing at 75 °C in rev-vdW-DF2. Only bare C atoms and chains become graphite, so any other fragments can jam the face, and delay that by over 100 K. Near or below the simulated amounts of O*, DFT's layers rebuild the face or react, so their saturation is unsure, and a real face may go on reacting. Whether rev-vdW-DF2 has a window rests on which adsorbates are assumed to crowd each other.", "rev-vdW-DF2": {"outcomes": {"50 to 175 °C": "no growth of Mo, with solid MoO2 favoured", "200 to 350 °C": "self-limited growth, with solid MoO2 favoured", "375 to 650 °C": "self-limited growth"}, "°C": [100, 150, 200, 250, 300, 350, 400], "Mo in a cycle": [0, 0, 1.7, 1.7, 1.7, 1.6, 1.6], "Mo from the precursor alone, with no sink for its carbon": [0, 0, 0, 0, 0, 0, 0], "Mo from the precursor alone, if its residues can form solids, and its carbon graphite, with no barrier": [0.98, 12, 17, 18, 100, 930, 130000], "C left in broken ligands by its first dose": [17, 16, 16, 16, 15, 15, 15], "at_175_°C_where_the_cycles_give_no_growth": {"left_on_each_nm2": {"O*": 16, "MoO(Cp)*": 2.5}}}, "r²SCAN+rVV10": {"outcomes": {"50 to 200 °C": "no growth of Mo, with solid MoO2 favoured", "225 to 400 °C": "self-limited growth, with solid MoO2 favoured", "425 to 650 °C": "self-limited growth"}, "°C": [100, 150, 200, 250, 300, 350, 400], "Mo in a cycle": [0, 0, 0, 1.8, 1.7, 1.7, 1.6], "Mo from the precursor alone, with no sink for its carbon": [0, 0, 0, 0, 0, 0, 0], "Mo from the precursor alone, if its residues can form solids, and its carbon graphite, with no barrier": [0.37, 4.4, 26, 17, 61, 510, 130000], "earlier_cycles_that_did_grow_where_the_last_doesn't,_if_ten_or_more": {"200 °C": 11}, "C left in broken ligands by its first dose": [17, 17, 16, 16, 16, 15, 15], "at_200_°C_where_the_cycles_give_no_growth": {"left_on_each_nm2": {"O*": 16, "MoO(Cp)*": 2.5, "H*": 0.35}, "most_limiting_step": "The face is still slowly filling with C, of which the doses remove less than they bring."}}, "optB88-vdW": {"outcomes": {"50 to 175 °C": "no growth of Mo, with solid MoO2 favoured", "200 to 375 °C": "self-limited growth, with solid MoO2 favoured", "400 to 650 °C": "self-limited growth"}, "°C": [100, 150, 200, 250, 300, 350, 400], "Mo in a cycle": [0, 0, 1.6, 1.7, 1.6, 1.6, 1.6], "Mo from the precursor alone, with no sink for its carbon": [0, 0, 0, 0, 0, 0, 0], "Mo from the precursor alone, if its residues can form solids, and its carbon graphite, with no barrier": [0.056, 0, 16, 14, 26, 180, 1400], "C left in broken ligands by its first dose": [17, 16, 16, 16, 16, 15, 15], "at_175_°C_where_the_cycles_give_no_growth": {"left_on_each_nm2": {"O*": 16, "MoO(Cp)*": 2.4}}}, "RPBE": {"outcomes": {"50 to 175 °C": "no growth of Mo, with solid Mo4O11 favoured", "200 to 275 °C": "self-limited growth, with solid Mo4O11 favoured", "300 to 650 °C": "self-limited growth"}, "°C": [100, 150, 200, 250, 300, 350, 400], "Mo in a cycle": [0, 0, 1.3, 1.3, 1.3, 1.3, 1.2], "Mo from the precursor alone, with no sink for its carbon": [0, 0, 0, 0, 0, 0, 0], "Mo from the precursor alone, if its residues can form solids, and its carbon graphite, with no barrier": [0.16, 6.5, 11, 120, 1600, 17000, 130000], "still_changing_in_the_last_cycle": "150 to 175 °C", "earlier_cycles_that_did_grow_where_the_last_doesn't,_if_ten_or_more": {"100 °C": 39, "125 °C": 53, "150 °C": 65, "175 °C": 89}, "C left in broken ligands by its first dose": [14, 14, 13, 13, 13, 12, 12], "at_175_°C_where_the_cycles_give_no_growth": {"left_on_each_nm2": {"O*": 14, "MoO(Cp)*": 2.4}, "most_limiting_step": "The face is still slowly filling with C, of which the doses remove less than they bring."}}, "rev-vdW-DF2, if every adsorbate crowds every other": {"50 to 275 °C": "no growth of Mo, with solid C favoured", "300 to 650 °C": "no growth of Mo, with solid MoO2 favoured"}}, "one_simulated_cycle": {"about": "Cycle 3 of rev-vdW-DF2's simulation at 400 °C, on each nm². Only the largest amounts are given.", "doses": [{"dose": "MoH2Cp2", "gases_given_off_less_taken_up": {"H2(g)": 9.1, "MoH2Cp2(g)": -1.6, "CO(g)": 0.53, "CO2(g)": 0.3, "CpH(g)": 0.021, "C2H2(g)": 0.014}, "left_after_its_purge": {"O*": 14, "C2*": 6.4, "C*": 0.84, "CCHCHCC*": 0.23}}, {"dose": "N2O", "gases_given_off_less_taken_up": {"N2(g)": 15000000, "N2O(g)": -15000000, "O2(g)": 7600000, "CO2(g)": 14, "CO(g)": 0.26, "H2(g)": 0.23}, "left_after_its_purge": {"O*": 15}}]}, "simulated_window_up_to_400_°C": {"rev-vdW-DF2": "375 to 400 °C", "r²SCAN+rVV10": "none", "optB88-vdW": "400 °C", "RPBE": "300 to 400 °C", "agreement": "The functionals disagree on whether there is one.", "rev-vdW-DF2, if every adsorbate crowds every other": "none", "what the precursor's own deposition leaves of each window if its carbon can also become graphite with no barrier": {"rev-vdW-DF2": "none", "optB88-vdW": "none", "RPBE": "none"}, "caveat": "Within rev-vdW-DF2's window, a long dose of the precursor by itself favours solid C. It might go on decomposing on that solid, which the model can't show, so a real window may end far lower.", "solids_within_a_cycle": "At 400 °C rev-vdW-DF2 favours solid C after MoH2Cp2, by 1.32 eV an atom; and MoO2 after N2O, by 1.63 eV an atom. The model keeps such atoms on top, for another dose to remove, so a real film may be less pure, or that solid.", "self-limited growth, without the window's other conditions": {"rev-vdW-DF2": "200 to 400 °C", "r²SCAN+rVV10": "225 to 400 °C", "optB88-vdW": "200 to 400 °C", "RPBE": "200 to 400 °C"}}}